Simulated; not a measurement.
{"formula": "HfFeGa", "space_group": "Amm2", "property": "magnetic ground state among collinear orders", "method": {"name": "r²SCAN", "program": "dft", "known_error": "On metals of V to Ni other than oxides and halides in our tests, it told rightly whether a magnet has a net moment or is an antiferromagnet in 82 of 96, made strong magnets' net moments 14% too large on average, and gave moments to 13 of 22 that have no magnetic order. Its competing phases and elements may have used any of our builds. Put on one zero, their energies agreed within 0.13 meV per atom in nine of ten, but about one magnetic run in fifty ended in another state."}, "notes": ["The moments are spins alone, and a site's is that within a sphere whose radius is about 0.4 of its atom's shortest bond.", "A label such as Hf1 counts that element's sites, in the structure's order.", "The values with spin–orbit coupling rest on a further run, with no atom moved and the spins started along c. All the others leave it out.", "The polarisation is averaged over about 0.1 eV.", "Moments that are too large can reverse the polarisation's sign, as they do in iron.", "r²SCAN puts the magnetic metals Cr, Fe and Co too low in energy beside many of their compounds, so one that has been made can seem unstable, most of all where that element is among its competing phases.", "In our tests r²SCAN made most magnetic metals' net moments too large, a few by over half. A weak moment can be several times too large, and even a large one may not be real."], "caution": "Some of these results are doubtful; see the notes after them.", "structure": {"cell": {"a": 8.332, "b": 5.077, "c": 8.74}, "sites": [["Hf", "4c", 0.1788, 0, 0], ["Hf", "4c", 0.3075, 0, 0.3352], ["Fe", "2a", 0, 0, 0.4995], ["Fe", "2b", 0.5, 0, 0.8344], ["Fe", "4d", 0, 0.2379, 0.2569], ["Ga", "4c", 0.2412, 0, 0.6746], ["Ga", "4e", 0.5, 0.2427, 0.0784]], "relaxed_in": "r²SCAN", "starting_structure": "a calculated one from the Alexandria database"}, "values": {"magnetic_order": "ferrimagnetic", "kind_of_order_is_decided_in_this_method": true, "net_moment_μB_per_formula_unit": 0.65, "magnetisation_T": 0.16, "site_moments_μB": {"Hf1": -0.4, "Hf2": -0.14, "Fe1": 2.4, "Fe2": -2.41, "Fe3": 2.37}, "spin_polarisation_at_fermi_level_percent": 17, "with_spin_orbit": {"sizes_of_spin_moments_μB": {"Hf": {"from": 0.14, "to": 0.4}, "Fe": 2.37}, "net_spin_moment_μB_per_formula_unit": 0.63}, "without_it_on_the_same_k_points": {"sizes_of_spin_moments_μB": {"Hf": {"from": 0.15, "to": 0.41}, "Fe": 2.38}, "net_spin_moment_μB_per_formula_unit": 0.62}, "list_of_orders": [{"order": "the ground state's order (spins opposed in none of the Fe3–Fe3 pairs at 2.42 Å, none of the Fe1–Fe3 pairs at 2.62 Å and all of the Fe2–Fe3 pairs at 4.43 Å)", "energy_meV_per_magnetic_atom": -23}, {"order": "spins opposed in none of the Fe3–Fe3 pairs at 2.42 Å, none of the Fe1–Fe3 pairs at 2.62 Å and half of the Fe2–Fe3 pairs at 4.43 Å", "energy_meV_per_magnetic_atom": -15.6}, {"order": "parallel spins", "energy_meV_per_magnetic_atom": 0}, {"order": "spins opposed in all of the Fe3–Fe3 pairs at 2.42 Å, none of the Fe1–Fe3 pairs at 2.62 Å and all of the Fe2–Fe3 pairs at 4.43 Å", "energy_meV_per_magnetic_atom": 155}]}, "ground_state": {"method": "r²SCAN", "program": "dft", "energy_above_hull_meV_per_atom": 28}, "notes_on_the_results": {"notes": ["By their coarse meshes of k-points, the list's energies can be several meV off.", "Spins are parallel out to 4.37 Å, and opposed in all of the Fe2–Fe3 pairs at 4.43 Å and in none of the Fe1–Fe1 pairs at 5.05 Å.", "This is the lowest state found from 23 collinear starts. The list's distances and energies, per Fe, are from rougher runs with fewer k-points, on the structure relaxed from parallel spins. With the two compared states relaxed and with the full k-points, this state lies 24 meV per Fe below parallel spins. The list leaves out further states, from +71 up."]}}